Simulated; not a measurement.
{"formula": "Cs2Hg3I8", "space_group": "Cm", "property": "relaxed structure and ground state", "method": {"name": "rev-vdW-DF2", "program": "VASP 6.6.1", "in_general": "The crystal is relaxed with density functional theory in VASP, a plane-wave PAW code, using rev-vdW-DF2, a nonlocal van der Waals functional, with spin. DFT starts from a learned potential's guess (PET-MAD or PET-OMat) where that lies near the starting structure, and from the starting structure too where the guess goes far. A few collinear magnetic orders are tried wherever a moment survives, and the relaxation keeps the starting symmetry unless such an order lowers it. All this is at 0 K, for perfectly ordered crystals, without zero-point energy, spin–orbit coupling or a Hubbard U. VASP gives the energies, forces and stresses, and our own optimiser moves the atoms and the cell, with the stress corrected for the finite cutoff.", "caveats": ["Spin–orbit coupling, which is left out, may narrow this gap. In our tests on 207 iodides, pooled over methods from PBE and r²SCAN to hybrids and G₀W₀, it took 0.2 eV off the gap in the median, and up to 0.5."]}, "structure": {"cell": {"a": 7.39, "b": 21.96, "c": 7.677, "beta": 110.47}, "sites": [["Cs", "4b", 0, 0.1309, 0], ["Hg", "2a", 0.2252, 0, 0.5529], ["Hg", "4b", 0.3776, 0.1944, 0.6419], ["I", "2a", 0.3214, 0, 0.9322], ["I", "2a", 0.8719, 0, 0.2728], ["I", "4b", 0.0118, 0.3064, 1.0251], ["I", "4b", 0.4575, 0.3095, 0.4955], ["I", "4b", 0.4815, 0.0941, 0.4676]], "relaxed_in": "rev-vdW-DF2", "starting_structure": "a calculated one from the Materials Project", "before_relaxation": {"space_group": "Cm", "cell": {"a": 7.494, "b": 22.362, "c": 7.89, "beta": 109.2}, "sites": [["Cs", "4b", 0, 0.1328, 0], ["Hg", "2a", 0.2146, 0, 0.5385], ["Hg", "4b", 0.3611, 0.1924, 0.6295], ["I", "2a", 0.3013, 0, 0.9017], ["I", "2a", 0.8767, 0, 0.2675], ["I", "4b", 0.0023, 0.3075, 0.9974], ["I", "4b", 0.451, 0.306, 0.4931], ["I", "4b", 0.4538, 0.0957, 0.4472]]}}, "values": {"volume_Å3_per_atom": 44.89, "density_g_per_cm3": 5.36, "formation_energy_eV_per_atom": -0.686, "band_gap_eV": 1.5, "least_direct_gap_eV": 1.5, "magnetic_order": "none"}, "notes_on_the_results": {"notes": ["Relaxed Cs₂Hg₃I₈: space group Cm, 13 atoms in the primitive cell, 44.89 Å³ per atom, 5.36 g/cm³", "Neighbours: Cs has 9 I at 3.86 to 4.59 Å. Hg1 has 4 I (1 at 2.74, 1 at 2.75 and 2 at 3.02 Å) [HgI₄, with angles of 86, 106, 109 and 131°]. Hg2 has 4 I (1 at 2.76, 1 at 2.82 and 2 at 2.91 Å) [HgI₄ tetrahedron, angles 102 to 116°]. I1 and I2 have 1 Hg at 2.74 to 2.75 Å and 2 Cs at 3.86 to 3.88 Å. I3 has 1 Hg at 2.76 Å and 3 Cs (1 at 3.86, 1 at 3.93 and 1 at 3.97 Å). I4 and I5 have 2 Hg at 2.82 to 3.02 Å (98 to 99° apart) and 2 Cs at 3.99 to 4.59 Å.", "Formation energy: −0.686 eV per atom, from bcc Cs (space group Im-3m), β-Hg (space group I4/mmm; rev-vdW-DF2 puts this form 18 meV per atom lower than α-Hg) and solid I₂ (space group Cmce).", "Magnetism: no moments survive from a start with parallel spins.", "Band gap (rev-vdW-DF2): 1.50 eV, direct, at Γ. Spin–orbit coupling, which is left out, may narrow this gap. In our tests on 207 iodides, pooled over methods from PBE and r²SCAN to hybrids and G₀W₀, it took 0.2 eV off the gap in the median, and up to 0.5."]}, "run_times": {"this_calculation": ["VASP, rev-vdW-DF2 single point (13 atoms, 12 k-points, spin-polarised, light settings): 2.3 min on 16 vCPUs (AMD EPYC).", "The learned potential PET-OMat, finite-difference Hessian to precondition DFT's relaxation, 2 runs (13 atoms): 10 to 11 s each on 4 vCPUs (AMD EPYC).", "VASP, rev-vdW-DF2 relaxation, 2 runs (13 atoms): 5.1 min (40 k-points, 3 steps) and 10 min (12 k-points, 7 steps) on 16 vCPUs (AMD EPYC).", "VASP, rev-vdW-DF2 single point with band energies (13 atoms, 20 k-points, bands at 64 k-points): 3.6 min on 16 vCPUs (AMD EPYC).", "Together these used 5.7 vCPU-hours."]}}